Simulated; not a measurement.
{"formula": "Cs2NaScF6", "space_group": "Fm-3m", "property": "refractive index and optical absorption", "method": {"name": "r²SCAN by independent particles, moved to HSE06's gap, without excitons, local fields, phonons or spin–orbit coupling", "program": "dft", "known_error": "In our tests on 54 crystals with direct gaps over 1.2 eV, it missed the refractive index measured below the gap by 3% on average, while Abbe numbers were about a quarter too high, and absorption near the edge was often only half the measured."}, "notes": ["The onsets rest on HSE06's gap, which is too narrow in such halides, and leave out excitons, which lower a real edge and so take back part of that error. In our tests on five, that gap lay from 1.5 eV under the measured edge of absorption to 0.3 above it.", "Coordinates of k are in the reciprocal axes of the conventional cell.", "The remaining notes are on the crystal's structure and ground state.", "The gap of a halide in r²SCAN is typically 25 to 35% too narrow, by our tests."], "caution": "Some of these results are doubtful; see the notes after them.", "values": {"refractive_index_at_long_wavelengths": 1.5, "electronic_permittivity": 2.26, "refractive_index_at_589_nm": 1.51, "abbe_number": 90, "onset_of_direct_absorption_at_1_per_μm_eV": 9.46, "onset_above_band_gap_eV": 0.02, "onset_of_direct_absorption_at_10_per_μm_eV": 9.54, "direct_absorption_at_589_nm_per_μm": 0, "efficiency_of_an_ideal_solar_cell_0.5_μm_thick_by_direct_absorption_percent": 0.0}, "structure": {"cell": {"a": 8.823}, "sites": [["Cs", "8c", 0.25, 0.25, 0.25], ["Na", "4a", 0, 0, 0], ["Sc", "4b", 0.5, 0.5, 0.5], ["F", "24e", 0.2697, 0, 0]], "relaxed_in": "r²SCAN", "starting_structure": "a calculated one from the Materials Project"}, "ground_state": {"method": "r²SCAN", "program": "dft", "energy_above_hull_meV_per_atom": 0, "magnetic_order": "none"}, "notes_on_the_results": {"notes": ["Every transition is moved up by 1.77 eV, which makes the least direct gap 9.46 eV, as in HSE06. The band gap in HSE06 is 9.44 eV, and without phonons nothing is absorbed between the two.", "The transition across r²SCAN's least direct gap, at a point near k = (0.08, 0.08, 0), is weak: its Kane energy 2|p|²/m is 0.03 eV, as a mean over polarisations. Several states lie at each end, and the Kane energy is summed over those at one end. The first transition at that point whose mean Kane energy is 1 eV or more lies 0.47 eV higher. But absorption is strong just above that gap, so the transition across the least direct gap doesn't describe the edge.", "Up to 16 eV, the mean ε₂, smoothed, has peaks of 3.4 at 10.0 eV, 3.5 at 12.2 eV, 3.8 at 12.8 eV and 2.9 at 15.3 eV.", "Spin–orbit coupling, which is left out, narrows the band gap by 0.06 eV, and may move the onsets by as much."]}, "run_times": {"this_property": ["HSE06 single point with band energies (10 atoms, 3×3×3 k-mesh, bands at 6 k-points): 10 s on 16 vCPUs (AMD EPYC).", "r²SCAN single point with independent-particle optics, 2 runs (10 atoms, 5×5×5 k-mesh): 4 s (1 k-point for the optics, 33 empty bands) and 42 s (48 empty bands) on 4 vCPUs (AMD EPYC).", "Together these used 5.7 vCPU-minutes."]}}